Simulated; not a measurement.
{"material": "amorphous SiO₂/largely crystalline HfO₂ with an oxide layer of 75% Ac and 25% Sr", "family": "dipole layers between amorphous silica and largely crystalline hafnia", "design": {"dopant": "Ac", "codopant": "Sr", "share": 25}, "added_cations_1e14_per_cm2": {"Ac": 5.44, "Sr": 1.81}, "method": "Learned potentials made this structure. NEP89 quenched the two films, and PET-MAD relaxed them, and then, with every mass set to 25 u, melted the middle of the stack at 5000 K, held it at 3200 K for 4.5 ps, cooled it to 1400 K in 9 ps and then to 100 K, and relaxed it. r²SCAN at 500 eV (PAW, Γ point, dipole correction) then relaxed it for up to 12 steps, towards 0.12 eV/Å. Atoms tagged 0 stayed where the potentials put them, and those tagged 2 moved as one body. The undoped stacks' and crystalline oxides' values were calculated beforehand in the DFT code, with the same PAW files. A threshold shift is the vacuum step of a blank, which is the same stack with a layer of HfO₂, less this stack's.", "check_against_measurements": "This method missed its check: for six elements, differences between mean shifts were 0.32 V off, where 0.25 was allowed and predicting no change gives 0.44. That supports a large change's direction, and not its size. The other quantities are unchecked. No measured shift was compared for Ac. Measured with Sr alone, in other stacks: the most negative of five caps of unknown dose (Kirsch et al., Applied Physics Letters, 2008), whose shifts were 0.25 to 0.6 V in size (Sivasubramani et al., VLSI Symposium 2007).", "limits": "There is no silicon channel, gate metal or fixed charge, and the layer was put at the interface by hand. The potentials have no explicit long-range electrostatics. PET-MAD's energies favour large dipoles more than r²SCAN's do, so it probably exaggerates differences between layers. The slab's free faces can set its gap. The melt's height is fixed by an assumed volume for each oxide, which the added thickness mostly repeats.", "note": "This is one small glass. Its step scatters from glass to glass by 0.6 to 1.2 V, depending on the layer, so only the mean of many is a prediction. A state's shares are as the DFT code divides it among the atoms, and another division would give other shares.", "zero_of_the_shifts": "The blank only adds HfO₂ to HfO₂, which should shift nothing, yet its vacuum step lies 0.26 ± 0.05 V from that of the stack with no layer, for an unknown cause. So the zero of these shifts is unsure by about that much, and those from the blank were mostly more negative than the measured ones.", "threshold_shift_of_all_cells_V": {"mean": -0.721, "standard_error": 0.079, "cells": 128, "mean_from_the_stack_with_no_layer": -0.456}, "r2SCAN": {"vacuum_step_hafnia_less_silica_eV": -1.419, "slab_gap_eV": 3.578, "highest_filled_state_shares": {"O": 0.9, "Si": 0.03, "Hf": 0.0, "Ac": 0.06, "Sr": 0.0}, "lowest_empty_state_shares": {"O": 0.45, "Si": 0.0, "Hf": 0.51, "Ac": 0.04, "Sr": 0.0}, "threshold_shift_V": -0.439, "largest_force_left_eV_per_angstrom": 0.524, "dopants": {"Ac": {"effective_coordination_number": 5.55, "oxygen_bond_angstrom": 2.533, "share_of_its_oxygens_on_Si": 0.42, "share_of_its_oxygens_on_Hf": 0.54}, "Sr": {"effective_coordination_number": 5.24, "oxygen_bond_angstrom": 2.573, "share_of_its_oxygens_on_Si": 0.5, "share_of_its_oxygens_on_Hf": 0.58}}, "Si_O_Si_bridges": 39, "oxygens_on_one_Si": 18, "O_O_bonds": 0}, "structure_from_the_learned_potentials": {"cell_angstrom": [10.5, 10.5, 30.0], "elements": "O O Si O Si O O O O O Si Si O O O O O O O Si O O Si O O O O O Si O O O O Si O Si O Si O O Si O O O Si O O O Si O Si Si Si Si Si O O O O O O O O O Si Si Si Si O Si O Si Hf O O O Hf Hf O O O O O O Hf Hf O O O O O O O O O O O O O O O Hf Hf O O Hf Hf O O Hf Hf O O O Hf O O Hf Hf Hf O Hf O O O O O Hf O O Hf Hf O Hf O O O O Hf Hf O O Hf Hf Ac O Ac Sr O Ac O Ac O O Ac O O O O Ac O Sr O", "tags": "0001001101111000001110110011010100000101011001001011111111001111100000001122122121212221211112212222221121111222212211221121211222112111121211121111111111111111111", "positions_angstrom": [[3.497, 2.172, 6.416], [4.709, 10.22, 8.743], [0.591, 2.062, 8.778], [7.616, 2.622, 9.679], [2.102, 1.363, 6.426], [1.678, 7.81, 5.319], [1.068, 1.808, 10.337], [6.167, 10.271, 10.866], [9.574, 1.588, 8.435], [8.591, 0.321, 10.634], [6.886, 4.08, 9.967], [7.625, 9.481, 10.903], [5.454, 3.658, 10.656], [1.025, 2.388, 5.761], [9.637, 4.157, 6.509], [4.038, 8.484, 5.97], [7.383, 0.137, 8.385], [5.687, 0.768, 6.576], [3.937, 5.931, 10.984], [4.166, 3.041, 9.871], [9.873, 6.375, 10.672], [10.448, 8.305, 9.051], [4.689, 9.832, 10.309], [7.553, 4.91, 11.142], [1.365, 6.654, 7.699], [8.922, 6.267, 8.13], [8.012, 8.224, 9.923], [2.28, 7.569, 9.96], [2.509, 8.99, 6.076], [7.835, 8.902, 12.399], [2.26, 10.498, 5.551], [2.637, 4.26, 12.904], [4.19, 7.248, 8.347], [8.236, 1.189, 9.253], [9.948, 6.637, 5.784], [6.011, 10.142, 7.718], [7.526, 5.428, 6.09], [3.889, 7.135, 9.963], [5.747, 3.474, 6.491], [3.17, 10.25, 10.745], [4.978, 2.168, 7.031], [9.917, 7.943, 18.978], [0.321, 1.36, 14.618], [4.911, 2.234, 8.674], [9.001, 5.64, 6.638], [10.283, 7.491, 16.193], [5.216, 6.1, 6.451], [1.629, 1.094, 7.975], [1.406, 0.254, 14.157], [0.963, 3.523, 8.138], [7.052, 9.047, 13.884], [9.272, 7.228, 9.443], [9.955, 5.96, 16.751], [2.334, 1.079, 11.176], [4.83, 3.231, 16.101], [3.043, 4.014, 9.402], [7.904, 10.229, 14.645], [1.651, 0.69, 12.577], [6.573, 4.87, 8.544], [2.074, 9.091, 7.629], [0.714, 5.622, 17.712], [4.803, 8.27, 10.635], [0.84, 9.232, 14.316], [3.553, 2.141, 11.119], [1.02, 7.737, 14.957], [6.244, 4.941, 6.937], [4.938, 7.596, 6.979], [1.471, 7.997, 8.624], [6.199, 8.6, 7.251], [1.042, 6.544, 6.1], [1.518, 5.007, 5.816], [0.704, 3.779, 6.536], [6.174, 4.636, 20.427], [0.76, 2.776, 19.762], [6.392, 6.644, 22.866], [9.892, 4.121, 22.676], [8.097, 6.857, 19.32], [8.142, 5.529, 23.158], [8.138, 9.408, 24.612], [2.255, 7.624, 16.003], [6.392, 4.12, 22.675], [3.099, 6.578, 18.409], [2.892, 6.644, 22.868], [8.073, 5.26, 20.83], [4.641, 5.53, 23.158], [1.14, 0.281, 23.144], [8.145, 6.969, 24.678], [8.105, 8.2, 20.845], [9.891, 1.401, 22.858], [7.114, 7.56, 14.498], [1.849, 8.29, 19.967], [3.0, 0.758, 19.123], [4.498, 8.428, 20.336], [4.639, 9.409, 24.616], [4.642, 6.968, 24.682], [9.706, 0.508, 18.992], [6.389, 9.372, 22.663], [4.64, 4.155, 24.627], [9.892, 6.646, 22.856], [4.639, 1.713, 24.673], [9.892, 9.375, 22.661], [6.392, 8.119, 24.249], [4.871, 1.766, 19.162], [6.997, 8.381, 18.591], [2.892, 9.37, 22.662], [7.851, 4.058, 15.992], [2.977, 9.876, 20.589], [8.522, 5.792, 17.486], [4.585, 5.576, 21.122], [1.14, 5.529, 23.157], [9.892, 8.117, 24.244], [1.142, 4.155, 24.629], [1.141, 1.713, 24.675], [1.237, 9.753, 17.612], [2.892, 8.118, 24.249], [2.891, 1.396, 22.857], [8.266, 2.208, 16.12], [1.932, 4.143, 18.888], [9.892, 2.862, 24.256], [6.391, 2.862, 24.255], [6.306, 5.903, 18.972], [1.364, 7.816, 17.923], [8.14, 4.155, 24.631], [1.467, 2.715, 17.333], [2.89, 4.12, 22.673], [6.56, 2.83, 19.784], [4.755, 0.395, 21.002], [4.64, 0.28, 23.143], [1.137, 6.968, 24.679], [6.391, 1.396, 22.86], [9.775, 9.45, 20.455], [4.793, 0.355, 15.095], [8.141, 1.713, 24.677], [3.143, 6.715, 20.358], [6.334, 0.337, 18.961], [5.248, 2.347, 14.746], [1.646, 5.396, 20.52], [1.14, 9.408, 24.615], [1.12, 1.101, 18.4], [8.141, 0.283, 23.143], [8.195, 0.218, 21.042], [9.751, 4.91, 15.541], [6.385, 9.418, 20.383], [2.891, 2.862, 24.253], [7.842, 10.341, 17.07], [0.76, 6.595, 13.87], [1.607, 4.982, 11.009], [5.208, 7.128, 17.05], [5.568, 9.708, 16.434], [1.434, 3.78, 14.779], [4.792, 1.951, 17.143], [8.865, 5.943, 12.897], [7.545, 4.102, 14.079], [3.794, 3.538, 19.296], [9.082, 2.567, 20.6], [10.138, 3.811, 12.845], [5.565, 9.737, 13.656], [3.542, 4.12, 15.836], [1.027, 0.054, 20.99], [8.795, 1.967, 13.398], [5.97, 4.324, 16.55], [4.979, 4.589, 12.865], [2.827, 0.388, 14.914]]}, "structure_after_r2SCAN": {"cell_angstrom": [10.5, 10.5, 30.0], "elements": "O O Si O Si O O O O O Si Si O O O O O O O Si O O Si O O O O O Si O O O O Si O Si O Si O O Si O O O Si O O O Si O Si Si Si Si Si O O O O O O O O O Si Si Si Si O Si O Si Hf O O O Hf Hf O O O O O O Hf Hf O O O O O O O O O O O O O O O Hf Hf O O Hf Hf O O Hf Hf O O O Hf O O Hf Hf Hf O Hf O O O O O Hf O O Hf Hf O Hf O O O O Hf Hf O O Hf Hf Ac O Ac Sr O Ac O Ac O O Ac O O O O Ac O Sr O", "tags": "0001001101111000001110110011010100000101011001001011111111001111100000001122122121212221211112212222221121111222212211221121211222112111121211121111111111111111111", "positions_angstrom": [[3.497, 2.172, 6.416], [4.709, 10.22, 8.743], [0.591, 2.062, 8.778], [7.628, 2.625, 9.675], [2.102, 1.363, 6.426], [1.678, 7.81, 5.319], [1.02, 1.887, 10.328], [6.178, 10.344, 10.829], [9.574, 1.588, 8.435], [8.609, 0.317, 10.624], [6.931, 4.105, 9.966], [7.609, 9.53, 10.945], [5.496, 3.715, 10.647], [1.025, 2.388, 5.761], [9.637, 4.157, 6.509], [4.038, 8.484, 5.97], [7.383, 0.137, 8.385], [5.687, 0.768, 6.576], [3.962, 5.98, 10.941], [4.217, 3.24, 9.743], [9.961, 6.369, 10.588], [10.448, 8.305, 9.051], [4.687, 9.921, 10.324], [7.662, 4.919, 11.101], [1.365, 6.654, 7.699], [8.922, 6.267, 8.13], [8.045, 8.205, 10.051], [2.285, 7.635, 9.96], [2.509, 8.99, 6.076], [7.65, 9.002, 12.483], [2.26, 10.498, 5.551], [2.602, 4.397, 12.778], [4.19, 7.248, 8.347], [8.236, 1.189, 9.253], [9.948, 6.637, 5.784], [6.011, 10.142, 7.718], [7.526, 5.428, 6.09], [3.89, 7.194, 9.957], [5.747, 3.474, 6.491], [3.242, 10.489, 10.803], [4.978, 2.168, 7.031], [9.726, 8.8, 18.699], [0.226, 1.872, 14.548], [4.911, 2.234, 8.674], [9.001, 5.64, 6.638], [10.222, 8.123, 16.092], [5.216, 6.1, 6.451], [1.629, 1.094, 7.975], [1.327, 0.773, 14.15], [0.963, 3.523, 8.138], [6.853, 9.538, 13.89], [9.282, 7.237, 9.427], [9.884, 6.598, 16.664], [2.356, 1.301, 11.163], [4.823, 3.843, 15.9], [3.239, 4.257, 9.09], [7.767, 10.801, 14.407], [1.713, 1.044, 12.586], [6.573, 4.87, 8.544], [2.074, 9.091, 7.629], [0.616, 6.309, 17.656], [4.741, 8.361, 10.666], [0.74, 9.757, 14.236], [3.422, 2.48, 10.977], [0.993, 8.292, 14.889], [6.244, 4.941, 6.937], [4.938, 7.596, 6.979], [1.471, 7.997, 8.624], [6.199, 8.6, 7.251], [1.042, 6.544, 6.1], [1.518, 5.007, 5.816], [0.704, 3.779, 6.536], [5.848, 5.416, 20.019], [0.678, 3.648, 19.56], [6.252, 7.513, 22.61], [9.752, 4.99, 22.42], [7.931, 7.623, 19.126], [8.002, 6.397, 22.902], [7.998, 10.276, 24.356], [2.2, 8.335, 15.976], [6.252, 4.988, 22.418], [2.87, 7.208, 18.376], [2.752, 7.512, 22.612], [7.833, 6.078, 20.563], [4.501, 6.398, 22.902], [1.0, 1.15, 22.888], [8.005, 7.838, 24.422], [7.99, 9.039, 20.613], [9.751, 2.269, 22.602], [6.801, 8.283, 14.88], [1.602, 9.108, 19.878], [2.883, 1.721, 18.99], [4.292, 9.298, 20.052], [4.499, 10.277, 24.36], [4.502, 7.837, 24.425], [9.605, 1.354, 18.736], [6.249, 10.24, 22.406], [4.5, 5.024, 24.371], [9.752, 7.515, 22.6], [4.499, 2.582, 24.417], [9.752, 10.243, 22.404], [6.252, 8.987, 23.993], [4.822, 2.548, 18.946], [6.799, 9.146, 18.423], [2.752, 10.238, 22.406], [7.83, 4.662, 15.92], [2.815, 10.743, 20.324], [8.476, 6.413, 17.434], [4.494, 6.557, 20.896], [1.0, 6.398, 22.901], [9.752, 8.985, 23.987], [1.002, 5.024, 24.373], [1.001, 2.581, 24.419], [1.268, 10.556, 17.617], [2.752, 8.986, 23.993], [2.751, 2.264, 22.601], [8.318, 2.813, 15.951], [1.93, 5.048, 18.796], [9.752, 3.731, 24.0], [6.251, 3.73, 23.998], [6.152, 6.706, 18.646], [1.204, 8.614, 17.814], [8.0, 5.023, 24.374], [1.581, 3.623, 17.222], [2.75, 4.988, 22.417], [6.507, 3.609, 19.542], [4.627, 1.23, 20.761], [4.5, 1.148, 22.886], [0.997, 7.836, 24.422], [6.251, 2.265, 22.604], [9.649, 10.312, 20.2], [4.661, 0.965, 14.951], [8.001, 2.581, 24.421], [2.942, 7.611, 20.28], [6.24, 1.122, 18.726], [5.316, 2.882, 14.603], [1.476, 6.231, 20.483], [1.0, 10.276, 24.359], [1.032, 2.012, 18.234], [8.001, 1.151, 22.887], [8.068, 1.068, 20.795], [9.695, 5.55, 15.457], [6.248, 10.224, 20.143], [2.751, 3.73, 23.996], [7.801, 10.936, 16.886], [0.811, 7.083, 13.88], [1.62, 4.949, 10.822], [5.063, 7.975, 16.75], [5.436, 10.453, 16.34], [1.408, 4.336, 14.69], [4.494, 2.628, 16.952], [8.939, 6.315, 12.778], [7.465, 4.716, 14.026], [3.925, 4.463, 19.219], [8.923, 3.492, 20.341], [10.151, 4.263, 12.808], [5.391, 10.236, 13.551], [3.73, 4.884, 15.362], [0.887, 0.952, 20.738], [8.656, 2.5, 13.35], [5.992, 4.756, 16.587], [4.897, 4.86, 12.848], [2.695, 0.96, 14.981]]}, "run_times": ["melt and quench of 2 cells with the learned potential PET-MAD, 64 runs (163 atoms): 2,123 to 6,211 s each on 4 vCPUs (AMD EPYC, Intel Xeon).", "r²SCAN relaxation, 128 runs (163 atoms): 343 to 2,501 s each on 16 vCPUs (AMD EPYC, Intel Xeon).", "HSE06 single point, 4 runs (163 atoms): 776 to 2,224 s each on 16 vCPUs (AMD EPYC, Intel Xeon)."]}